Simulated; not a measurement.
{"formula": "GeVSe3", "space_group": "P2_1/m", "property": "altermagnetism and spin splitting", "method": {"name": "r²SCAN+rVV10", "program": "dft", "known_error": "Its classing of a given order agreed with a second analysis for all 137 antiferromagnets in our tests, so it is as sure as the calculated order and structure."}, "notes": ["The remaining notes are on the crystal's structure and ground state.", "r²SCAN+rVV10 can give a metal moments that are too large, or that the real one lacks, and can choose the wrong order."], "caution": "The crystal's structure or ground state is in some doubt; see the notes after the results.", "values": {"is_altermagnet": false, "largest_spin_moment_within_a_sphere_μB": 1.79}, "structure": {"cell": {"a": 6.62, "b": 3.568, "c": 9.182, "beta": 89.9}, "sites": [["Ge", "2e", 0.0672, 0.25, 0.2938], ["V", "2e", 0.4291, 0.25, 0.6631], ["Se", "2e", 0.1178, 0.25, 0.8346], ["Se", "2e", 0.4106, 0.25, 0.181], ["Se", "2e", 0.7456, 0.25, 0.4938]], "relaxed_in": "r²SCAN+rVV10", "starting_structure": "a calculated one from the Alexandria database"}, "ground_state": {"method": "r²SCAN+rVV10", "program": "dft", "energy_above_hull_meV_per_atom": 47, "magnetic_order": "antiferromagnetic"}, "notes_on_the_results": {"notes": ["In the calculated order, spins are parallel out to 3.57 Å, and opposed in all of the V–V pairs at 3.61 Å. The real crystal's pattern can be another.", "It isn't an altermagnet, since an inversion takes one spin's atoms to the other's, which makes the two spins' bands the same at every k-point. None of the orders that were searched is one.", "The remaining notes are on the crystal's structure and ground state.", "The ground state's bands, in r²SCAN+rVV10, touch or overlap only slightly, and that functional can close a real gap."]}}